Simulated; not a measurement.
{"formula": "BaCaSn", "space_group": "P6_3mc", "property": "orbital make-up of the electronic states", "method": {"name": "r²SCAN, with Löwdin's projections of the states", "program": "our DFT code", "known_error": "In our tests on 61 crystals, our DFT code and VASP agreed within 0.05 eV on a centre and 1 point on a share nine times in ten, but another choice of orbitals often changes a share by 10 to 60% of itself, and typically moves a centre by 0.1 eV, or by 0.3 for an early metal's d and 0.7 for a metal's p."}, "notes": ["Our DFT code projects the states on free atoms' orbitals, made orthogonal by Löwdin's method, and our own script averages over energy, so counts and shares are approximate.", "A shell's centre is the mean energy of the middle 80% of its filled states, over all its element's atoms, and its marks are the means around their 10% and 90% points. Its count includes its share of the bonds, so a formally empty shell has one too.", "Energies are from the valence-band top, and states are counted down to −17 eV. A shell may have gaps between its marks, so its centre is a mean and needn't be a level. Weight in a distant band can pull a mark far out, and the centre too.", "The shares of the highest filled and the lowest empty state are means over any states that are degenerate with them. Those within 0.3 eV can differ, since a flatter band nearby can outweigh that state.", "The rest of the states lies in shells that aren't named, such as most elements' outer s, or in no orbital, as between the atoms. Most metals' empty p shells aren't projected on, so their neighbours' counts and shares take in part of that weight.", "The empty d shells of Ba and Ca are projected on for the shares, and not for the counts.", "The d shells of Ba and Ca are wide enough to take in part of the neighbours' states, so their weight in the filled states can be too high.", "These states are calculated without spin–orbit coupling, which would split Ba 5p and Sn 5p."], "caution": "The crystal's structure or ground state is in some doubt; see the notes after the results.", "structure": {"cell": {"a": 5.523, "c": 8.543}, "sites": [["Ba", "2a", 0, 0, 0], ["Ca", "2b", "1/3", "2/3", 0.2271], ["Sn", "2b", "1/3", "2/3", 0.7838]], "relaxed_in": "r²SCAN", "starting_structure": "a calculated one from the Open Quantum Materials Database"}, "values": {"filled_shells": {"Ba 5p": {"electrons_per_atom": 6.0, "centre_eV": -14.01, "lower_mark_eV": -14.2, "upper_mark_eV": -13.9}, "Sn 5s": {"electrons_per_atom": 1.7, "centre_eV": -6.43, "lower_mark_eV": -6.7, "upper_mark_eV": -5.9}, "Sn 5p": {"electrons_per_atom": 4.5, "centre_eV": -1.02, "lower_mark_eV": -2.0, "upper_mark_eV": -0.5}}, "shares_within_0.3_eV_of_the_valence_band_top_percent": {"Sn 5p": 47, "Ba 5d": 29, "Ca 3d": 21, "Sn 5s": 1, "the rest": 3}, "shares_within_0.3_eV_of_the_conduction_band_bottom_percent": {"Ba 5d": 60, "Ca 3d": 19, "Sn 5p": 8, "the rest": 13}, "shares_of_the_highest_filled_state_percent": {"Sn 5p": 40, "Ba 5d": 33, "Ca 3d": 24, "Sn 5s": 1, "the rest": 3}, "shares_of_the_lowest_empty_state_percent": {"Ba 5d": 62, "Ca 3d": 19, "Sn 5p": 2, "the rest": 16}}, "ground_state": {"method": "r²SCAN", "program": "our DFT code", "energy_above_hull_meV_per_atom": 93, "magnetic_order": "none"}, "notes_on_the_results": {"notes": ["The highest energy at which Ba 5p holds most of the states is −13.84 eV, and the next band begins 6.75 eV above that.", "The remaining notes are on the crystal's structure and ground state.", "The crystal lies 93 meV per atom above another structure of this formula, one from the Materials Project in space group Pnma.", "In r²SCAN, a gap as narrow as this crystal's is often half the real one, or less."]}, "run_times": {"this_property": ["Our DFT code, r²SCAN single point with density of states, 2 runs (6 atoms, 144 k-points, 1,008-point k-mesh for the density of states): 18 to 19 s each on 16 vCPUs (Intel Xeon).", "Of these, the runs added for the analysis of the shells (methods run: r²SCAN) used 4.8 vCPU-minutes.", "Of these, the runs added for the analysis of the band edges (methods run: r²SCAN) used 5.1 vCPU-minutes.", "A calculation may also rest on runs that weren't added for it."]}}